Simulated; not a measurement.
{"formula": "K3P", "space_group": "P6_3/mmc", "property": "quasiparticle band gap", "method": {"name": "G₀W₀ from r²SCAN, without phonons or spin–orbit coupling", "program": "dft", "known_error": "In our tests on 44 semiconductors without heavy atoms, none an oxide, G₀W₀ from r²SCAN missed the measured band gap by 0.15 eV on average, and was more often too wide."}, "notes": ["The DFT code gives the quasiparticle levels, and our own scripts extrapolate them in plane waves and k-points and interpolate them onto a denser mesh of k-points."], "structure": {"cell": {"a": 5.636, "c": 9.96}, "sites": [["K", "2b", 0, 0, 0.25], ["K", "4f", "1/3", "2/3", 0.5814], ["P", "2c", "1/3", "2/3", 0.25]], "relaxed_in": "r²SCAN+rVV10", "starting_structure": "a calculated one from the Materials Project"}, "values": {"band_gap_eV": 1.1, "gap_type": "indirect, but nearly direct", "valence_top_at": "M", "conduction_bottom_at": "Γ", "least_direct_gap_eV": 1.16, "least_direct_gap_at": "Γ", "numerical_error_eV": 0.06, "quasiparticle_weight_at_valence_top": 0.67, "quasiparticle_weight_at_conduction_bottom": 0.75, "gap_between_the_same_states_in_r²SCAN_eV": 0.64, "gap_between_the_same_states_with_bare_exchange_eV": 5.3}, "ground_state": {"method": "r²SCAN+rVV10", "program": "dft", "energy_above_hull_meV_per_atom": 0, "band_gap_eV": 0.59, "magnetic_order": "none"}, "notes_on_the_results": {"notes": ["G₀W₀ starts from r²SCAN without rVV10, whose gap on this structure is 0.64 eV.", "Other k-points, in another valley or along a flat band, lie so near an edge in energy that whether the gap is direct is too close to tell. Taken at face value, the valence band is about as high at H as at M.", "On 75 k-points, with the screening and the empty bands cut off at 100 eV, G₀W₀'s gap is an unconverged 1.00 eV. Extrapolating the mesh, from 48 and 75 points, changes that by +0.03 eV. Extrapolating the basis, by runs with harder PAW files and cutoffs of up to 260 eV on a coarser mesh, and by a remainder that is fitted to higher cutoffs in small cells, changes it by +0.08 eV. An edge lies between the mesh's points, where the correction is interpolated. The numerical error is about ±0.06 eV, mostly from the basis."]}, "run_times": {"this_property": ["G₀W₀@r²SCAN quasiparticle energies with their ground state, 4 runs (8 atoms): from 8 s (4 k-points, 654 bands, 100 eV screening cutoff) to 30 s (48 k-points, 654 bands, 100 eV screening cutoff) on 4 vCPUs (AMD EPYC), summing to 72 s.", "G₀W₀@r²SCAN quasiparticle energies with their ground state, 2 runs (8 atoms): 19 s (75 k-points, 654 bands, 100 eV screening cutoff) and 28 s (4 k-points, 2,640 bands, 260 eV screening cutoff) on 16 vCPUs (AMD EPYC).", "r²SCAN+rVV10 single point with band energies (8 atoms, 144 k-points, bands at 10 k-points): 7 s on 4 vCPUs (AMD EPYC).", "Together these used 18 vCPU-minutes."]}}